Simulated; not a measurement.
{"fragment": "N2", "formula": "N2", "face": "Ir(211)", "about": "Part of a network of reactions for the thermal atomic layer deposition of Ir on itself. The slab was cut from the crystal at rev-vdW-DF2's lattice (a = 3.859 Å), and is 8.5 Å thick, with its lowest 50% of atoms held. It has (111) terraces three atoms wide, between (100) steps. In rev-vdW-DF2's tests of this slab with Cl, CO and an adatom, a finer k-mesh than the energies' moved an energy of adsorption by up to 0.008 eV (0.4%), a wider cell (where the site was the same) by 0.009 eV (0.5%), and more held layers by 0.02 eV (1.2%), where the percentages are of those energies' mean size.", "method": "Plane-wave PAW DFT. rev-vdW-DF2 made the structures and vibrations, from starts that learned potentials proposed, and r²SCAN+rVV10, optB88-vdW and RPBE are single points on those structures. optB88-vdW is close kin to rev-vdW-DF2, so their agreement shows little, and RPBE has no dispersion, so it binds large fragments too weakly. A star marks what is adsorbed. Each fragment is alone in its cell on a clean face, where a film that grows is crowded and rough. Energies are electronic, with no zero-point energy unless they say so. The slab is Ir72, with its lowest 36 atoms held, in a cell of 1.09 nm² by 25 Å, with a dipole correction. Its k-mesh is 2×2 shifted for structures and 3×3 shifted for energies, which are extrapolated from a Gaussian smearing of 0.2 eV. Each energy had a search for lower electronic states. rev-vdW-DF2's also tested for a magnet, and the other methods have spin only where it found one. Free molecules and solids were relaxed in rev-vdW-DF2 too, in cells and meshes of their own, and each method has one cutoff for them and the slab. Atoms count as bonded within 1.22 times the sum of their covalent radii plus 0.1 Å, and hollows of different stacking aren't told apart. Wavenumbers are with the slab held still, so by the reduced mass the stretch of a bond to one of its atoms is too low, by up to about half where that atom is much the lighter.", "search": "The learned potential PET-MAD relaxed 40 starts, which were made by docking it at random sites. It then tried 16 changes to the lowest. Another learned potential relaxed 48 more starts. DFT relaxed 3 of the proposed structures.", "known_errors": ["Against 9 binding energies of H, O and small molecules on Ru, Rh and Ir, derived from measurements, the mean absolute error was 0.33 eV (29% of the mean size) in rev-vdW-DF2, 0.49 (43%) in r²SCAN+rVV10, 0.33 (29%) in optB88-vdW and 0.29 (25%) in RPBE. In rev-vdW-DF2, all of them were too strong. RPBE's error is mostly that of NH₃ and two alkanes, which it binds too weakly or not at all. In rev-vdW-DF2, 7 differences between them of over 0.2 eV (0.61 on average) were 25% off, and 100% had the right sign. So rev-vdW-DF2 missed our pass mark (0.2 eV and 25%, with differences under 50% off and 85% right in sign). Trends between faces are barely tested. No measured case had a halogen, a precursor or a large ligand, or was on Mo or a compound.", "A random 75 early fragments were searched again, about three times as hard and from another seed. In rev-vdW-DF2 that found a state over 0.1 eV lower (3% of a mean formation energy) in 6 of them, by at most 0.8 eV. The larger ones among them had had about 50 to 65 starts on PET-MAD, where later ones have 112."], "adsorption_energy_eV": {"reaction": "N2(g) → N2*", "rev-vdW-DF2": -0.99, "r²SCAN+rVV10": -1.13, "optB88-vdW": -0.95, "RPBE": -0.62, "range": "0.51 eV, 55% of their mean size (0.18 eV without RPBE)", "signs": "agree"}, "formation_energy_eV": {"reaction": "2 NH3(g) → N2* + 3 H2(g)", "rev-vdW-DF2": 0.7, "r²SCAN+rVV10": 0.86, "optB88-vdW": 0.59, "RPBE": 0.99, "range": "0.40 eV, 51% of their mean size (0.27 eV without RPBE)", "signs": "agree"}, "desorption": {"about": "Whole, by detailed balance with an ideal gas, assuming that every collision sticks with no barrier, on 15 sites a nm². It may react sooner. The adsorbate's atoms vibrate harmonically on a rigid slab, with imaginary modes and those under 50 cm⁻¹ raised to that, which understates the entropy of what is loosely bound.", "°C": [200, 300, 400], "rev-vdW-DF2_zero_point_change_on_adsorbing_eV": 0.06, "free_energy_of_adsorption_at_10_Pa_eV": {"rev-vdW-DF2": [0.11, 0.33, 0.55], "r²SCAN+rVV10": [-0.03, 0.18, 0.4], "optB88-vdW": [0.14, 0.36, 0.58], "RPBE": [0.48, 0.69, 0.91]}, "log10_rate_constant_per_s": {"rev-vdW-DF2": [5.4, 7.0, 8.2], "r²SCAN+rVV10": [3.8, 5.8, 7.1], "optB88-vdW": [5.7, 7.3, 8.4], "RPBE": [9.3, 10.2, 10.9], "range": [5.5, 4.4, 3.8], "range_without_RPBE": [1.9, 1.5, 1.3]}}, "in_rev-vdW-DF2": {"bonded": "N to 1 Ir", "bonds_to_the_slab_Å": {"N1–Ir(s)": [1.93]}, "own_bonds_Å": {"N1–N2": 1.12}, "bader_charge_e": -0.21, "bader_charges_e": {"N1": -0.27, "N2": 0.07}, "work_function_eV": {"clean": 5.53, "with_it": 5.58}, "d_band_centre_of_the_bonded_atoms_when_clean_eV": -1.9, "largest_move_of_a_slab_atom_Å": 0.09, "wavenumbers_cm-1": "45 64 346 351 386 2126", "poses_and_their_eV_above_it_on_the_structures_mesh": [["N to 1 Ir", 0.0], ["N to 2 Ir; N to 1 Ir", 0.36], ["N to 1 Ir", 0.53]], "structure_Å": "N1 0.00 0.00 2.00; N2 0.10 0.13 3.11; Ir(s) -0.14 -0.17 0.08"}, "run_times": ["a search for a fragment's poses with the learned potential PET-MAD (74 atoms): 166 s on 16 vCPUs (AMD EPYC).", "relaxations with a learned potential, and not DFT (74 atoms): 6 s on one shared H100.", "rev-vdW-DF2 relaxation of a slab, 4 runs (72 to 74 atoms): 37 to 151 s each on 16 vCPUs (AMD EPYC).", "rev-vdW-DF2 single point on a slab, with a search for lower electronic states, 3 runs (72 to 74 atoms): 23 to 330 s each on 16 vCPUs (AMD EPYC).", "r²SCAN+rVV10 single point on a slab, with a search for lower electronic states, 2 runs (72 to 74 atoms): 120 to 718 s each on 16 vCPUs (AMD EPYC, Intel Xeon).", "optB88-vdW single point on a slab, with a search for lower electronic states, 2 runs (72 to 74 atoms): 47 to 48 s each on 16 vCPUs (AMD EPYC).", "RPBE single point on a slab, with a search for lower electronic states, 2 runs (72 to 74 atoms): 37 to 161 s each on 16 vCPUs (AMD EPYC, Intel Xeon).", "rev-vdW-DF2 force constants of an adsorbate by finite differences in the DFT code (74 atoms): 300 s on 16 vCPUs (AMD EPYC)."]}